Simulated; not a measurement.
{"formula": "RbAcGeO4", "space_group": "P2_1/m", "property": "band gap", "method": {"name": "HSE06, without phonons or spin–orbit coupling, but for the values that name the coupling", "program": "dft", "known_error": "In our tests on crystals other than halides to which it gave 4 to 6 eV, HSE06 missed 14 measured band gaps by 0.4 eV on average, nearly always too narrow, and 28 edges of absorption by as much, either way."}, "notes": ["The change that spin–orbit coupling makes to the gap is from HSE06 made self-consistent with it."], "values": {"band_gap_eV": 5.18, "gap_type": "direct", "valence_top_at": "Γ", "conduction_bottom_at": "Γ", "least_direct_gap_eV": 5.18, "band_gap_with_spin_orbit_eV": 5.16, "least_direct_gap_with_spin_orbit_eV": 5.16}, "structure": {"cell": {"a": 6.201, "b": 5.841, "c": 7.752, "beta": 104.26}, "sites": [["Rb", "2e", 0.1997, 0.25, 0.4252], ["Ac", "2e", 0.2681, 0.25, 0.941], ["Ge", "2e", 0.7388, 0.25, 0.8245], ["O", "2e", 0.9081, 0.25, 0.0465], ["O", "2e", 0.9213, 0.25, 0.6852], ["O", "4f", 0.4439, 0.515, 0.1919]], "relaxed_in": "r²SCAN", "starting_structure": "a calculated one from the Alexandria database"}, "ground_state": {"method": "r²SCAN", "program": "dft", "energy_above_hull_meV_per_atom": 49, "band_gap_eV": 4.23, "band_gap_with_spin_orbit_eV": 4.22, "magnetic_order": "none"}, "run_times": {"this_property": ["HSE06 single point with band energies (14 atoms, 24 k-points, bands at 4 k-points): 26 s on 16 vCPUs (Intel Xeon).", "HSE06 single point (14 atoms, 18 k-points): 11 s on 16 vCPUs (Intel Xeon).", "HSE06+SOC single point (14 atoms, 18 k-points): 6.5 min on 32 vCPUs (Intel Xeon).", "Together these used 3.6 vCPU-hours."]}}